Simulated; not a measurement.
{"formula": "AsSe", "space_group": "P-3m1", "property": "lattice thermal conductivity", "of": {"temperature_K": 300}, "method": {"name": "harmonic phonons by finite displacements in r²SCAN+rVV10", "program": "Our DFT code for the forces and phonopy 4.13 for the interpolation, with our own scripts for the force constants and sums", "known_error": "In our tests of r²SCAN, 11 of 136 crystals with a measured structure had an imaginary mode, and in 7 crystals whose lowest mode was at 20i to 73i cm⁻¹, VASP's lay within 9 cm⁻¹ of it."}, "notes": ["The electrons are smeared by 0.15 eV, which weakens any anomaly that comes from the Fermi surface.", "In a metal an imaginary mode can depend on the functional: in our test on a compound without moments, one of about 70i cm⁻¹ in r²SCAN was a real 75 in PBEsol.", "The k-points can move a metal's low modes far: in our tests a denser mesh raised one by half in one metal, and made a large imaginary one real in another."], "caution": "Some of these results are doubtful; see the notes after them.", "structure": {"cell": {"a": 3.76, "c": 22.544}, "sites": [["As", "2c", 0, 0, 0.1303], ["As", "2d", "1/3", "2/3", 0.2856], ["As", "2d", "1/3", "2/3", 0.529], ["Se", "2c", 0, 0, 0.3504], ["Se", "2d", "1/3", "2/3", 0.0658], ["Se", "2d", "1/3", "2/3", 0.7918]], "relaxed_in": "r²SCAN+rVV10", "starting_structure": "a guess, made by putting other elements into a known structure and scaling its cell"}, "values": {"conductivity_W_per_m_K": null}, "ground_state": {"method": "r²SCAN+rVV10", "program": "our DFT code", "energy_above_hull_meV_per_atom": 35, "magnetic_order": "none"}, "notes_on_the_results": {"notes": ["No conductivity was calculated, since the Boltzmann equation needs every phonon to be real.", "The imaginary modes weren't calculated again with more k-points, although too few can make one where the bands are steep.", "There are imaginary modes at 2 of the 4 wavevectors that were calculated. The lowest calculated mode is 48i cm⁻¹ at L. It has 94% of its kinetic energy on As, and moves the atoms mostly along c. As moves furthest. So the crystal, as calculated, would distort at 0 K, unless zero-point motion prevents it. Heat can make such a structure stable, which harmonic phonons can't show.", "The remaining notes are on the crystal's structure and ground state.", "Another structure of this formula, a measured one (COD 9013605) in space group P2_1/c, made of separate As₄Se₄ molecules, lies 30 meV per atom below the crystal.", "The ground state's bands, in r²SCAN+rVV10, touch or overlap only slightly, and that functional can close a real gap."]}, "run_times": {"this_property": ["Our DFT code, r²SCAN+rVV10 single point, 43 runs: from 11 s (12 atoms, 288 k-points) to 86 s (24 atoms, 144 k-points) on 16 vCPUs (AMD EPYC), summing to 39 min.", "phonopy, phonon spectrum and thermal properties from given force constants (12 atoms): 1 s on 4 vCPUs (Intel Xeon).", "phonopy, phonon density of states from given force constants (12 atoms): 1 s on 4 vCPUs (Intel Xeon).", "Together these used 11 vCPU-hours."]}}